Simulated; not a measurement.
{"material": "amorphous B₀.₆Dy₀.₄O₀.₉₁N₀.₃₉ on 4H-SiC", "family": "amorphous insulators on GaN and silicon carbide", "design": {"channel": "4H-SiC", "host": "B", "guest": "Dy", "share": 0.4, "nitrogen": 0.3}, "what": "one cell of amorphous B₀.₆Dy₀.₄O₀.₉₁N₀.₃₉", "formula": "Dy21B31N20O48", "method": "Quenched from the melt with the learned potential PET-MAD, which also gave the vibrations, and relaxed with its cell in r²SCAN (our DFT code). The gap with vibrations is from one snapshot, so its difference from the gap at rest is noisy. A gap is at Γ. It passes over one filled level for every 20 anions, and up to as many empty ones that are spread over fewer than ten atoms. The optical permittivity is from r²SCAN in VASP.", "check_against_measurements": {"summary": "Barriers for holes were compared with 18 photoemission values from three groups, mostly of simple oxides on GaN. A change of insulator within one group's values was 0.63 eV off, against 1.03 eV for predicting no change, but among the metal oxides alone it was hardly better than predicting no change. Barriers for electrons failed the same check (1.6 eV off, no better than no change), and oxynitrides, the interface's own dipole and the other properties are unchecked.", "properties": {"barrier for holes": {"bar": "missed, with an error in a change of 0.63 eV, where 0.5 was allowed and predicting no change gives 1.03", "least_change_taken_as_resolved": "0.65 eV"}}, "failed": {"barrier for electrons": "an error in a change of 1.63 eV, against a bar of 0.50 and 1.60 for predicting no change"}}, "known_limit": "Against 12 measured cases on GaN and SiC, ten of this method's conduction edges were within about 0.8 eV, as often high as low. MgO's was about 3 eV too low, and that of an oxide of Al and Ti 1.5 eV too high. So a change in the barrier for electrons between insulators was no better than predicting none. Where our DFT code holds a lanthanide's 4f shell in the core, it uses pslibrary's PAW files with an added f projector. That projector was set by agreement with VASP, so a repeat in VASP isn't wholly independent.", "caveats": ["The learned potential treated Dy as Y. DFT has Dy with its 4f shell in the core, so the edges leave out any 4f levels.", "By our own rule, a cell is partly crystallised if its cations' strongest Bragg peak is over half a perfect crystal's. Glassy ones have 0.15 to 0.4 of it, and some lie between.", "The hybrid's gaps of these glasses can miss those of real films by about 2 eV either way. Silica's is 9.9 eV against a measured 8.9 (Afanas'ev and Stesmans, 2000), and MgO's barriers on GaN are 2.3 eV for holes and 0.1 for electrons, against a measured 1.2 and 2.8 (Supardan and colleagues, 2019)."], "quench_ps": 13.8, "partly_crystallised": false, "density_g_cm3": 4.952, "optical_permittivity_zz": 3.287, "gap_ev": {"r2scan": 3.995, "hse06": 4.886, "dielectric_dependent_pbe0": 6.072, "dielectric_dependent_pbe0_with_vibrations": 5.917}, "cations": {"B": {"anions_around": 2.806, "median_bond_angstrom": 1.397}, "Dy": {"anions_around": 6.619, "median_bond_angstrom": 2.34}}, "largest_force_left_ev_angstrom": 0.029, "structure_from_learned_potential": {"lattice_angstrom": [[11.86, 0.0, 0.0], [0.0, 11.86, 0.0], [0.0, 0.0, 11.86]], "sites_fractional": [["B", 0.3604, 0.238, 0.3936], ["N", 0.7891, 0.0829, 0.6463], ["B", 0.7545, 0.845, 0.1105], ["O", 0.2475, 0.2534, 0.4043], ["N", 0.743, 0.7065, 0.8499], ["N", 0.0407, 0.5362, 0.1201], ["O", 0.1369, 0.8877, 0.1467], ["B", 0.3445, 0.774, 0.2132], ["O", 0.5196, 0.4505, 0.5432], ["B", 0.9508, 0.1508, 0.3503], ["N", 0.7557, 0.5191, 0.813], ["Dy", 0.9032, 0.2226, 0.5587], ["N", 0.6868, 0.8553, 0.0055], ["N", 0.0809, 0.9336, 0.9411], ["Dy", 0.6029, 0.4508, 0.226], ["N", 0.3384, 0.7603, 0.9745], ["O", 0.3319, 0.983, 0.5055], ["N", 0.5621, 0.3314, 0.8809], ["O", 0.6366, 0.6313, 0.6769], ["O", 0.2787, 0.1091, 0.9171], ["O", 0.7259, 0.0465, 0.8453], ["O", 0.9349, 0.1858, 0.9121], ["O", 0.3826, 0.4889, 0.8102], ["O", 0.1693, 0.0032, 0.3078], ["O", 0.3615, 0.943, 0.6991], ["B", 0.8502, 0.3644, 0.3545], ["Dy", 0.2198, 0.5116, 0.199], ["O", 0.4369, 0.1753, 0.0316], ["B", 0.5394, 0.9018, 0.4277], ["B", 0.3117, 0.6655, 0.0387], ["Dy", 0.5787, 0.052, 0.9613], ["Dy", 0.8044, 0.2508, 0.1641], ["Dy", 0.1686, 0.7354, 0.4385], ["O", 0.7343, 0.335, 0.0023], ["Dy", 0.2733, 0.906, 0.8628], ["O", 0.0767, 0.3709, 0.6116], ["B", 0.1353, 0.1465, 0.6966], ["B", 0.6941, 0.1269, 0.5852], ["O", 0.7159, 0.2225, 0.5205], ["O", 0.7403, 0.0993, 0.0632], ["Dy", 0.8812, 0.3921, 0.9103], ["B", 0.483, 0.3515, 0.5251], ["B", 0.4017, 0.8467, 0.0343], ["O", 0.5927, 0.0764, 0.5682], ["Dy", 0.3966, 0.387, 0.9813], ["O", 0.5449, 0.8209, 0.4986], ["N", 0.0995, 0.3663, 0.2306], ["N", 0.8421, 0.9316, 0.1228], ["B", 0.7865, 0.0244, 0.7512], ["O", 0.0643, 0.457, 0.8], ["B", 0.3343, 0.1259, 0.0269], ["O", 0.9538, 0.2983, 0.7514], ["O", 0.8405, 0.5969, 0.5422], ["O", 0.7964, 0.4192, 0.272], ["B", 0.2405, 0.7275, 0.6549], ["B", 0.8009, 0.6027, 0.8919], ["B", 0.7085, 0.7859, 0.9233], ["Dy", 0.3662, 0.9903, 0.269], ["B", 0.403, 0.2895, 0.2231], ["B", 0.9619, 0.5727, 0.0503], ["N", 0.9084, 0.411, 0.4529], ["O", 0.2758, 0.5588, 0.0044], ["B", 0.0417, 0.3827, 0.7169], ["B", 0.1062, 0.9114, 0.0446], ["B", 0.0256, 0.413, 0.1477], ["O", 0.5108, 0.1349, 0.8116], ["O", 0.2704, 0.0931, 0.1166], ["Dy", 0.6061, 0.1532, 0.372], ["O", 0.9169, 0.0576, 0.4271], ["N", 0.7398, 0.7728, 0.2041], ["O", 0.1968, 0.6315, 0.6128], ["N", 0.4106, 0.8529, 0.1533], ["N", 0.5327, 0.9809, 0.3515], ["O", 0.2967, 0.7967, 0.5757], ["N", 0.8827, 0.5855, 0.9744], ["O", 0.1733, 0.5592, 0.3716], ["O", 0.9698, 0.1271, 0.2341], ["O", 0.8713, 0.9417, 0.7675], ["Dy", 0.9157, 0.9345, 0.586], ["B", 0.1142, 0.9115, 0.2612], ["N", 0.4024, 0.1932, 0.2859], ["Dy", 0.6805, 0.6979, 0.5001], ["Dy", 0.8894, 0.0018, 0.9453], ["Dy", 0.1465, 0.187, 0.2279], ["O", 0.807, 0.8308, 0.4772], ["O", 0.6311, 0.2765, 0.2387], ["Dy", 0.8605, 0.9052, 0.3149], ["Dy", 0.2218, 0.5643, 0.8112], ["O", 0.2353, 0.3013, 0.9448], ["O", 0.4334, 0.9377, 0.9654], ["O", 0.7459, 0.0562, 0.2585], ["O", 0.2977, 0.7987, 0.3161], ["O", 0.236, 0.1399, 0.6444], ["O", 0.8547, 0.2454, 0.3507], ["O", 0.5762, 0.4514, 0.042], ["O", 0.0433, 0.8418, 0.3149], ["O", 0.3163, 0.671, 0.1603], ["B", 0.0036, 0.2148, 0.8289], ["B", 0.6815, 0.6939, 0.2583], ["O", 0.9493, 0.3515, 0.0835], ["N", 0.6358, 0.6183, 0.3259], ["Dy", 0.1518, 0.0528, 0.4937], ["N", 0.4429, 0.2558, 0.4808], ["B", 0.8743, 0.5082, 0.4982], ["O", 0.0856, 0.8867, 0.5367], ["B", 0.532, 0.2471, 0.7997], ["B", 0.6278, 0.3705, 0.9747], ["Dy", 0.1136, 0.3922, 0.429], ["B", 0.7719, 0.0289, 0.1506], ["N", 0.1202, 0.1882, 0.8096], ["N", 0.391, 0.3943, 0.1859], ["O", 0.0392, 0.11, 0.6373], ["O", 0.2301, 0.7508, 0.7658], ["O", 0.0454, 0.2036, 0.4097], ["B", 0.2121, 0.2038, 0.8923], ["Dy", 0.5434, 0.4656, 0.7344], ["O", 0.5042, 0.2882, 0.693], ["B", 0.3334, 0.9076, 0.5936], ["B", 0.7072, 0.6214, 0.7645], ["Dy", 0.4285, 0.1161, 0.6381]]}, "structure_after_r2scan": {"lattice_angstrom": [[11.42, 0.191, -0.345], [0.191, 11.661, 0.111], [-0.345, 0.111, 12.092]], "sites_fractional": [["B", 0.3473, 0.2372, 0.373], ["N", 0.7829, 0.0951, 0.6431], ["B", 0.7684, 0.8415, 0.1041], ["O", 0.2599, 0.1573, 0.3654], ["N", 0.7523, 0.7028, 0.8328], ["N", 0.058, 0.5246, 0.1283], ["O", 0.1271, 0.8446, 0.1509], ["B", 0.353, 0.7742, 0.2277], ["O", 0.454, 0.4865, 0.5427], ["B", 0.9366, 0.1535, 0.3528], ["N", 0.7693, 0.5092, 0.8125], ["Dy", 0.9025, 0.2338, 0.5574], ["N", 0.7166, 0.852, 0.9892], ["N", 0.0851, 0.9211, 0.9494], ["Dy", 0.6036, 0.4854, 0.1988], ["N", 0.3425, 0.7633, 0.9921], ["O", 0.3333, 0.9719, 0.5139], ["N", 0.5586, 0.3299, 0.8732], ["O", 0.6324, 0.6162, 0.6713], ["O", 0.2772, 0.1026, 0.9367], ["O", 0.72, 0.055, 0.8352], ["O", 0.9522, 0.1765, 0.9124], ["O", 0.3675, 0.4924, 0.8175], ["O", 0.1511, 0.9826, 0.2951], ["O", 0.3565, 0.9447, 0.7083], ["B", 0.8384, 0.3707, 0.3439], ["Dy", 0.2468, 0.5034, 0.221], ["O", 0.4457, 0.1812, 0.0347], ["B", 0.5565, 0.9132, 0.4591], ["B", 0.3183, 0.6654, 0.0542], ["Dy", 0.5799, 0.0599, 0.956], ["Dy", 0.8035, 0.2539, 0.1554], ["Dy", 0.1766, 0.7278, 0.4466], ["O", 0.7432, 0.3372, 0.9929], ["Dy", 0.2742, 0.906, 0.8729], ["O", 0.0572, 0.3669, 0.6095], ["B", 0.1364, 0.1452, 0.6838], ["B", 0.6857, 0.1529, 0.5836], ["O", 0.7092, 0.2506, 0.5228], ["O", 0.7538, 0.1, 0.0524], ["Dy", 0.8999, 0.3832, 0.9126], ["B", 0.3964, 0.4116, 0.492], ["B", 0.4062, 0.851, 0.0535], ["O", 0.5801, 0.1066, 0.5544], ["Dy", 0.3987, 0.3855, 0.9897], ["O", 0.5574, 0.8426, 0.542], ["N", 0.1235, 0.3561, 0.2454], ["N", 0.8566, 0.9275, 0.1278], ["B", 0.7829, 0.0329, 0.7455], ["O", 0.0553, 0.4529, 0.7948], ["B", 0.3436, 0.1259, 0.0405], ["O", 0.9483, 0.2888, 0.75], ["O", 0.8449, 0.5935, 0.5503], ["O", 0.7904, 0.4243, 0.2522], ["B", 0.2377, 0.7241, 0.6675], ["B", 0.8179, 0.5982, 0.8825], ["B", 0.7246, 0.7808, 0.9079], ["Dy", 0.3707, 0.9935, 0.2951], ["B", 0.4854, 0.3001, 0.235], ["B", 0.9808, 0.5672, 0.0516], ["N", 0.9019, 0.4183, 0.4366], ["O", 0.2804, 0.5598, 0.0172], ["B", 0.0312, 0.3779, 0.7145], ["B", 0.1065, 0.8836, 0.0503], ["B", 0.0461, 0.4026, 0.1577], ["O", 0.4879, 0.1374, 0.8103], ["O", 0.2899, 0.0972, 0.1335], ["Dy", 0.6311, 0.1504, 0.3683], ["O", 0.9035, 0.0575, 0.4245], ["N", 0.737, 0.7724, 0.1936], ["O", 0.1886, 0.6293, 0.6272], ["N", 0.4103, 0.8602, 0.1703], ["N", 0.5558, 0.9737, 0.367], ["O", 0.3054, 0.7854, 0.5934], ["N", 0.905, 0.586, 0.9674], ["O", 0.1806, 0.5545, 0.382], ["O", 0.9517, 0.1326, 0.2387], ["O", 0.8706, 0.9449, 0.765], ["Dy", 0.9143, 0.9355, 0.5898], ["B", 0.1041, 0.8832, 0.2578], ["N", 0.4481, 0.2148, 0.3125], ["Dy", 0.6756, 0.6984, 0.5043], ["Dy", 0.8883, 0.9942, 0.9434], ["Dy", 0.133, 0.1715, 0.2116], ["O", 0.8043, 0.8283, 0.48], ["O", 0.6104, 0.2895, 0.2193], ["Dy", 0.8526, 0.8973, 0.3203], ["Dy", 0.2047, 0.5704, 0.8287], ["O", 0.2309, 0.3012, 0.9358], ["O", 0.4434, 0.938, 0.9828], ["O", 0.7369, 0.0553, 0.2408], ["O", 0.3093, 0.7914, 0.33], ["O", 0.2297, 0.1572, 0.6216], ["O", 0.8309, 0.2487, 0.3482], ["O", 0.5833, 0.4673, 0.0172], ["O", 0.0363, 0.8163, 0.3179], ["O", 0.3306, 0.669, 0.1734], ["B", 0.0088, 0.2015, 0.8223], ["B", 0.6772, 0.707, 0.2592], ["O", 0.9697, 0.3341, 0.0934], ["N", 0.6292, 0.6348, 0.3281], ["Dy", 0.1453, 0.0467, 0.4802], ["N", 0.3279, 0.3347, 0.444], ["B", 0.8727, 0.5112, 0.4919], ["O", 0.084, 0.8805, 0.5342], ["B", 0.5172, 0.2501, 0.7936], ["B", 0.6325, 0.3783, 0.958], ["Dy", 0.1231, 0.3866, 0.4334], ["B", 0.7815, 0.0269, 0.1431], ["N", 0.1283, 0.1744, 0.7983], ["N", 0.4238, 0.4015, 0.1883], ["O", 0.037, 0.0999, 0.6297], ["O", 0.2245, 0.7541, 0.7741], ["O", 0.0339, 0.207, 0.4135], ["B", 0.2155, 0.1984, 0.8907], ["Dy", 0.516, 0.4691, 0.7254], ["O", 0.487, 0.2904, 0.6864], ["B", 0.3356, 0.8997, 0.6058], ["B", 0.7104, 0.6081, 0.7587], ["Dy", 0.419, 0.1149, 0.6372]]}, "run_times": ["r²SCAN and HSE06 on the channel's crystal in our DFT code (8 atoms): 8 s on 16 vCPUs (Intel Xeon).", "melt, quench and vibrations of the glass with PET-MAD, 6 runs (120 atoms): 1,393 to 1,706 s each on 4 vCPUs (Intel Xeon).", "r²SCAN relaxation of the glass in our DFT code, 6 runs (120 atoms): 277 to 941 s each on 16 vCPUs (Intel Xeon).", "levels of the glass in our DFT code, once with HSE06 and twice with dielectric-dependent PBE0, 6 runs (120 atoms): 308 to 363 s each on 16 vCPUs (Intel Xeon).", "melt and quench of the insulator on the channel with PET-MAD, 10 runs (294 atoms): 1,207 to 2,501 s each on 16 vCPUs (AMD EPYC).", "r²SCAN relaxation of the stack in our DFT code, 10 runs (390 atoms): 227 to 602 s each on 16 vCPUs (Intel Xeon)."]}